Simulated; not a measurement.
{"formula": "Bi2ZnMnO6", "space_group": "P4mm", "property": "phonon spectrum", "method": {"name": "harmonic phonons by finite displacements in r²SCAN+U", "program": "Our DFT code for the forces and phonopy 4.13 for the interpolation, with our own scripts for the force constants and sums", "known_error": "In our tests of r²SCAN, 11 of 136 crystals with a measured structure had an imaginary mode, and in 7 crystals whose lowest mode was at 20i to 73i cm⁻¹, VASP's lay within 9 cm⁻¹ of it."}, "notes": ["The force constants are from frozen waves at 6 distinct wavevectors, on a superlattice that is at least 9 Å across.", "The LO–TO splitting is from Born charges and ε∞ found by perturbation theory in our DFT code with PBEsol+U, on the crystal as relaxed in PBEsol+U, with a U of 3.9 eV on Mn, so the longitudinal modes and the highest frequency are less sure than the rest.", "The optical frequencies at Γ are without the shift of the longitudinal modes.", "The zone's boundary is listed only where a wave doubles the cell.", "The dispersion's lines are in the reciprocal axes of the conventional cell, and run from Γ up to the wave that doubles the primitive cell. A point with * is interpolated, which is least sure for the lowest branches, and can make a real mode imaginary. At ζ = 0 the longitudinal modes have their shift for that direction. On a superlattice under 10 Å across, a low mode with * can be off by half or more, as one was in our test of HfVGe. A mode with * that lies below the lowest calculated one may be the interpolation's own error.", "A negative frequency is an imaginary one.", "The vibrations are calculated without spin–orbit coupling, which can shift them with such heavy atoms.", "The remaining notes are on the crystal's structure and ground state.", "In our tests on oxides, the gap in r²SCAN with a U missed measured ones by 0.5 eV on average, and was about as often too wide as too narrow.", "r²SCAN+U can choose the wrong magnetic order, or give one to a crystal that really has none."], "caution": "Some of these results are doubtful; see the notes after them.", "structure": {"cell": {"a": 5.282, "c": 4.593}, "sites": [["Bi", "2c", 0.5, 0, 0], ["Zn", "1a", 0, 0, 0.4549], ["Mn", "1b", 0.5, 0.5, 0.4043], ["O", "1a", 0, 0, 0.8652], ["O", "1b", 0.5, 0.5, 0.7887], ["O", "4d", 0.259, 0.259, 0.2981]], "relaxed_in": "r²SCAN+U (U = 1.7 eV on Mn)", "starting_structure": "a calculated one from the Alexandria database"}, "values": {"has_imaginary_modes": true, "most_imaginary_frequency_cm-1": -150, "most_imaginary_at": "Γ", "highest_frequency_cm-1": 718, "optical_frequencies_at_gamma_cm-1": [-150, -150, 74, 74, 101, 110, 144, 144, 176, 176, 191, 235, 264, 264, 328, 332, 332, 420, 425, 425, 517, 539, 560, 607, 607, 652, 710], "highest_longitudinal_frequency_at_gamma_cm-1": 715, "frequencies_at_zone_boundary_cm-1": {"X": [-149, 62, 69, 72, 73, 80, 83, 94, 159, 163, 193, 220, 229, 240, 248, 261, 277, 320, 339, 346, 405, 415, 510, 524, 533, 560, 577, 649, 686, 699], "R": [-145, 42, 53, 69, 82, 88, 118, 159, 160, 160, 164, 178, 197, 202, 227, 242, 286, 314, 350, 402, 412, 421, 488, 490, 528, 531, 577, 664, 694, 706], "Z": [-143, -143, 18, 18, 109, 109, 109, 109, 110, 152, 152, 162, 180, 180, 206, 250, 250, 321, 321, 329, 431, 431, 464, 516, 525, 565, 608, 608, 712, 718], "A": [-37, 64, 64, 69, 74, 74, 86, 113, 162, 162, 186, 194, 194, 200, 289, 289, 325, 344, 364, 414, 414, 445, 457, 457, 531, 600, 600, 628, 658, 694], "M": [-37, 68, 68, 69, 120, 127, 133, 133, 174, 174, 177, 210, 210, 222, 283, 283, 323, 341, 367, 367, 393, 443, 478, 478, 557, 612, 612, 640, 647, 657]}, "dispersion_cm-1": {"(ζ, 0, 0)": {"ζ = 0": [-150, -93, 0, 0, 0, 74, 101, 110, 133, 144, 151, 176, 191, 235, 240, 264, 287, 328, 332, 334, 420, 425, 477, 517, 539, 560, 607, 652, 653, 710], "ζ = 5/24*": [-151, -49, 30, 34, 65, 70, 90, 114, 140, 175, 177, 187, 189, 220, 257, 257, 288, 325, 330, 336, 420, 420, 486, 521, 537, 560, 598, 650, 663, 709], "ζ = 1/4*": [-150, -26, 37, 41, 70, 73, 87, 112, 143, 177, 181, 191, 200, 220, 255, 258, 287, 324, 330, 337, 417, 420, 490, 523, 535, 560, 595, 650, 666, 708], "ζ = 1/2": [-149, 62, 69, 72, 73, 80, 83, 94, 159, 163, 193, 220, 229, 240, 248, 261, 277, 320, 339, 346, 405, 415, 510, 524, 533, 560, 577, 649, 686, 699]}, "(ζ, ζ, 0)": {"ζ = 0": [-150, -93, 0, 0, 0, 74, 101, 110, 133, 144, 151, 176, 191, 235, 240, 264, 287, 328, 332, 334, 420, 425, 477, 517, 539, 560, 607, 652, 653, 710], "ζ = 1/4*": [-98, 42, 52, 56, 77, 95, 96, 143, 166, 176, 178, 188, 207, 225, 247, 274, 282, 330, 339, 341, 417, 427, 477, 523, 543, 560, 609, 649, 653, 700], "ζ = 1/2": [-37, 68, 68, 69, 120, 127, 133, 133, 174, 174, 177, 210, 210, 222, 283, 283, 323, 341, 367, 367, 393, 443, 478, 478, 557, 612, 612, 640, 647, 657]}, "(0, 0, ζ)": {"ζ = 0": [-150, -150, 0, 0, 0, 74, 74, 101, 110, 144, 144, 176, 176, 191, 254, 264, 264, 328, 332, 332, 425, 425, 476, 517, 539, 565, 607, 607, 680, 715], "ζ = 1/4*": [-146, -146, 18, 18, 70, 88, 88, 106, 109, 159, 159, 168, 168, 178, 233, 259, 259, 326, 326, 329, 428, 428, 469, 516, 532, 565, 608, 608, 696, 717], "ζ = 1/2": [-143, -143, 18, 18, 109, 109, 109, 109, 110, 152, 152, 162, 180, 180, 206, 250, 250, 321, 321, 329, 431, 431, 464, 516, 525, 565, 608, 608, 712, 718]}}, "density_of_states": {"bin_width_cm-1": 40, "percent_of_modes": [2, 9, 8, 7, 13, 5, 6, 3, 8, 2, 7, 3, 3, 6, 3, 2, 4, 5], "percent_imaginary": 4.7}, "mean_frequency_cm-1": null, "zero_point_energy_meV_per_atom": null, "vibrational_entropy_J_per_K_mol_atoms": null, "isochoric_heat_capacity_J_per_K_mol_atoms": null}, "ground_state": {"method": "r²SCAN+U", "program": "our DFT code", "energy_above_hull_meV_per_atom": 98, "magnetic_order": "antiferromagnetic"}, "notes_on_the_results": {"notes": ["There are imaginary modes at 6 of the 6 wavevectors that were calculated. The lowest calculated mode is 150i cm⁻¹ at Γ. It has 63% of its kinetic energy on O and 33% on Bi, and moves the atoms mostly perpendicular to c. O moves furthest. So the crystal would distort at 0 K, unless zero-point motion prevents it. Heat can make such a structure stable, which harmonic phonons can't show.", "The sums over the modes don't count as values, since they need every mode to be real. With every imaginary mode, which is 4.7% of all, taken as a real one of the same size, the sums over the zone give a mean frequency of 305 cm⁻¹, a zero-point energy of 56.7 meV per atom, and at 298 K an entropy of 24.9 and a heat capacity of 20.1 J/(K·mol of atoms).", "The forces are those of its calculated antiferromagnetic order at 0 K."]}, "run_times": {"this_property": ["Our DFT code, r²SCAN+U single point (20 atoms, 128 k-points, spin-polarised): 62 s on 4 vCPUs (Intel Xeon).", "Our DFT code, r²SCAN+U single point, 51 runs (spin-polarised): from 20 s (20 atoms, 128 k-points) to 3.2 min (40 atoms, 4×4×4 k-mesh) on 16 vCPUs (Intel Xeon), summing to 73 min.", "Our DFT code, PBEsol+U single point, 6 runs (20 atoms, spin-polarised): from 8 s (24 k-points, light settings) to 27 s (192 k-points) on 4 vCPUs (Intel Xeon), summing to 79 s.", "Our DFT code, PBEsol+U relaxation, 2 runs (20 atoms, spin-polarised): 11 s (144 k-points, 2 steps) and 15 s (72 k-points, 8 steps) on 16 vCPUs (Intel Xeon).", "Our DFT code, PBEsol+U search for the lowest filling of the orbitals (20 atoms, 12 k-points, spin-polarised, light settings): 11 s on 4 vCPUs (Intel Xeon).", "Our DFT code, PBEsol+U single point with band energies, 2 runs (20 atoms, 144 k-points, spin-polarised): 12 s (bands at 26 k-points) and 28 s (bands at 72 k-points) on 16 vCPUs (Intel Xeon).", "Our DFT code, PBEsol+U single point with band energies (20 atoms, 144 k-points, bands at 6 k-points, spin-polarised): 24 s on 4 vCPUs (Intel Xeon).", "Our DFT code, PBEsol+U DFPT permittivity and Born charges with their ground state (20 atoms, 144 k-points, further k-points of its own for the field's response, spin-polarised): 93 s on 16 vCPUs (Intel Xeon).", "phonopy, phonon spectrum and thermal properties from given force constants (10 atoms): 3 s on 4 vCPUs (AMD EPYC).", "phonopy, phonon density of states from given force constants (10 atoms): 2 s on 4 vCPUs (AMD EPYC).", "phonopy, phonon dispersion from given force constants (10 atoms): 2 s on 4 vCPUs (AMD EPYC).", "Together these used 21 vCPU-hours."]}}